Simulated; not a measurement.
{"formula": "ScRh3Ga2", "space_group": "P-3m1", "property": "surface energy and work function", "of": {"face": "(0 0 0 1)", "termination": "half a plane of Rh, with Ga at 0.93 Å beneath it as cut"}, "method": {"name": "r²SCAN on a slab", "program": "dft", "known_error": "In our r²SCAN tests, work functions were 0.2 eV too low on average and up to 0.7 (37 faces of 16 crystals), and five elements' mean surface energies within 21% of measurement; compounds' are untested."}, "notes": ["The surface stress is rough: in our test on one face of a metal, it went from 0.8 to 1.9 N/m with the mesh and the thickness.", "The cut leaves half of one plane on each side, and a face that ends in a whole plane can have very different values.", "The cut breaks 30.7 Rh–Ga (2.60 to 2.67 Å), 18.4 Rh–Rh (3.01 Å) and 6.1 Sc–Rh (2.64 Å) bonds per nm², for the two new faces together.", "The slab is bare and stoichiometric. A learned potential (PET-OMat) chose its cut and starting positions, from which r²SCAN relaxed it. A reconstruction may have been missed, and no other thickness was tried."], "caution": "The crystal's structure or ground state is in some doubt; see the notes after the results.", "structure": {"cell": {"a": 4.339, "c": 5.285}, "sites": [["Sc", "1a", 0, 0, 0], ["Rh", "1b", 0, 0, 0.5], ["Rh", "2d", "1/3", "2/3", 0.1849], ["Ga", "2d", "1/3", "2/3", 0.6763]], "relaxed_in": "r²SCAN", "starting_structure": "a guess, made by putting other elements into another crystal's structure, and relaxing or resizing it with learned potentials", "slab": {"atoms": 36, "thickness_A": 15.9, "surface_cell": {"a": 4.34, "b": 7.51, "gamma": 90.0}}}, "values": {"surface_energy_J_per_m2": 1.82, "work_function_eV": 4.84, "tensile_surface_stress_averaged_over_directions_N_per_m": 1.0, "outer_atoms_move_out_from_slab_middle_A": {"Rh": -0.31}}, "ground_state": {"method": "r²SCAN", "program": "dft", "energy_above_hull_meV_per_atom": 3, "magnetic_order": "none"}, "notes_on_the_results": {"notes": ["Another cut of this face gives 1.88 J/m², as the mean of its two sides.", "Another cut of this face gives 1.84 J/m².", "The remaining notes are on the crystal's structure and ground state.", "Learned potentials relaxed some other structures of this formula and put them higher, and DFT didn't calculate them, so one may still be lower."]}, "run_times": {"this_property": ["The learned potential PET-OMat, first guess at the structure, which DFT may not use (6 atoms): 10 s on 4 vCPUs (AMD EPYC).", "The learned potential PET-OMat, screening and relaxations of candidate slabs, 4 runs (at most 112 atoms): from 25 s (1 face) to 1.9 min (14 faces) on 16 vCPUs, summing to 3.4 min.", "r²SCAN relaxation in a fixed cell, 5 runs (cell with vacuum): from 13 s (18 atoms, 81 k-points, 7 steps) to 44 s (36 atoms, 45 k-points, 6 steps) on 16 vCPUs (AMD EPYC), summing to 2.6 min.", "r²SCAN single point, 6 runs: from 13 s (18 atoms, 169 k-points, cell with vacuum) to 73 s (36 atoms, 104 k-points, cell with vacuum) on 16 vCPUs, summing to 3.6 min.", "r²SCAN single point, 3 runs (6 atoms): from 14 s (13×13×13 k-mesh) to 2.3 min (2,640 k-points) on 4 vCPUs, summing to 4.2 min.", "Together these used 2.9 vCPU-hours.", "These runs were for 5 cuts of its faces together."]}}